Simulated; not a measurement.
{"fragment": "Ni(CH2CHCH2)Cp", "formula": "NiC8H10", "abbreviations": {"Cp": "cyclopentadienyl, C5H5"}, "face": "NiSi(111)", "about": "Part of a network of reactions for the thermal atomic layer deposition of NiSi on itself. The slab was cut from the crystal at rev-vdW-DF2's lattice (a = 5.156, b = 3.364, c = 5.600 Å), and is 8.2 Å thick, with its lowest 57% of atoms held and Ni and Si outermost. In rev-vdW-DF2 it had the lowest surface energy, by only 1 to 3%, of 39 endings of 9 low-index faces that aren't polar, each in its smallest cell, at chemical potentials midway between those of the film's equilibria with its two neighbouring solids. In rev-vdW-DF2's tests of this slab with Cl, CO and an adatom, a finer k-mesh than the energies' moved an energy of adsorption by up to 0.01 eV (0.8%), a wider cell (where the site was the same) by 0.009 eV (0.7%), and more held layers by 0.03 eV (2.3%), where the percentages are of those energies' mean size.", "method": "Plane-wave PAW DFT. rev-vdW-DF2 made the structures and vibrations, from starts that learned potentials proposed, and r²SCAN+rVV10, optB88-vdW and RPBE are single points on those structures. optB88-vdW is close kin to rev-vdW-DF2, so their agreement shows little, and RPBE has no dispersion, so it binds large fragments too weakly. A star marks what is adsorbed. Each fragment is alone in its cell on a clean face, where a film that grows is crowded and rough. Energies are electronic, with no zero-point energy unless they say so. The slab is Ni42Si48, with its lowest 51 atoms held, in a cell of 1.16 nm² by 27.5 Å, with a dipole correction. Its k-mesh is 2×2 shifted for structures and 3×3 shifted for energies, which are extrapolated from a Gaussian smearing of 0.2 eV. Each energy had a search for lower electronic states. rev-vdW-DF2's also tested for a magnet, and the other methods have spin only where it found one. Free molecules and solids were relaxed in rev-vdW-DF2 too, in cells and meshes of their own, and each method has one cutoff for them and the slab. Atoms count as bonded within 1.22 times the sum of their covalent radii plus 0.1 Å, and hollows of different stacking aren't told apart. Wavenumbers are with the slab held still, so by the reduced mass the stretch of a bond to one of its atoms is too low, by up to about half where that atom is much the lighter.", "search": "The learned potential PET-MAD relaxed 112 starts, which were made by bringing the free molecule down onto the face, so a form that lies behind a barrier isn't among them. It then tried 96 changes to the lowest. Another learned potential relaxed 144 more starts. DFT relaxed 5 of the proposed structures.", "known_errors": ["Against 9 binding energies of H, O and small molecules on Ru, Rh and Ir, derived from measurements, the mean absolute error was 0.33 eV (29% of the mean size) in rev-vdW-DF2, 0.49 (43%) in r²SCAN+rVV10, 0.33 (29%) in optB88-vdW and 0.29 (25%) in RPBE. In rev-vdW-DF2, all of them were too strong. RPBE's error is mostly that of NH₃ and two alkanes, which it binds too weakly or not at all. In rev-vdW-DF2, 7 differences between them of over 0.2 eV (0.61 on average) were 25% off, and 100% had the right sign. So rev-vdW-DF2 missed our pass mark (0.2 eV and 25%, with differences under 50% off and 85% right in sign). Trends between faces are barely tested. No measured case had a halogen, a precursor or a large ligand, or was on Mo or a compound.", "In all 26 whole reactions that were checked against tabulated enthalpies (of metal halides, carbonyls and RuO₄), all four methods put the way from the gaseous precursor to the film too far uphill, by a mean 1.6 to 1.9 eV a molecule (47% to 57% of the mean size). Their spread doesn't show this error, and how it's shared among the steps is unknown.", "A random 75 early fragments were searched again, about three times as hard and from another seed. In rev-vdW-DF2 that found a state over 0.1 eV lower (3% of a mean formation energy) in 6 of them, by at most 0.8 eV. The larger ones among them had had about 50 to 65 starts on PET-MAD, where later ones have 112."], "adsorption_energy_eV": {"reaction": "Ni(CH2CHCH2)Cp(g) → Ni(CH2CHCH2)(Cp)*", "rev-vdW-DF2": -1.93, "r²SCAN+rVV10": -2.15, "optB88-vdW": -2.04, "RPBE": -0.57, "range": "1.58 eV, 94% of their mean size (0.22 eV without RPBE)", "signs": "agree"}, "formation_energy_eV": {"reaction": "Ni(solid) + 8 CH4(g) → Ni(CH2CHCH2)(Cp)* + 11 H2(g)", "rev-vdW-DF2": 7.88, "r²SCAN+rVV10": 8.76, "optB88-vdW": 7.76, "RPBE": 10.06, "range": "2.30 eV, 27% of their mean size (1.00 eV without RPBE)", "signs": "agree"}, "desorption": {"about": "Whole, by detailed balance with an ideal gas, assuming that every collision sticks with no barrier, on 15 sites a nm². It may react sooner. The adsorbate's atoms vibrate harmonically on a rigid slab, with imaginary modes and those under 50 cm⁻¹ raised to that, which understates the entropy of what is loosely bound.", "°C": [200, 300, 400], "rev-vdW-DF2_zero_point_change_on_adsorbing_eV": 0.03, "free_energy_of_adsorption_at_10_Pa_eV": {"rev-vdW-DF2": [-0.48, -0.19, 0.1], "r²SCAN+rVV10": [-0.7, -0.41, -0.12], "optB88-vdW": [-0.6, -0.31, -0.02]}, "log10_rate_constant_per_s": {"rev-vdW-DF2": [-1.3, 2.1, 4.5], "r²SCAN+rVV10": [-3.7, 0.1, 2.8], "optB88-vdW": [-2.5, 1.1, 3.6], "range": [2.4, 2.0, 1.7]}, "unbound_at_this_structure_or_too_weakly_bound_for_a_rate_in": ["RPBE"]}, "in_rev-vdW-DF2": {"bonded": "Ni to 1 Si; C to 1 Si", "bonds_to_the_slab_Å": {"Ni1–Si(s)": [2.31], "C2–Si(s)": [1.91]}, "own_bonds_Å": {"Ni1–C5": 2.06, "C2–C5": 1.5, "Ni1–C7": 2.01, "C5–C7": 1.4, "Ni1–C10": 2.13, "Ni1–C12": 2.2, "C10–C12": 1.41, "Ni1–C14": 2.2, "C12–C14": 1.43, "Ni1–C16": 2.16, "C14–C16": 1.42, "Ni1–C18": 2.08, "C10–C18": 1.45, "C16–C18": 1.42}, "bader_charge_e": -0.64, "bader_charges_e": {"Ni1": 0.35, "C2": -0.64, "C5": -0.08, "C7": -0.13, "C10": -0.11, "C12": -0.09, "C14": -0.1, "C16": -0.09, "C18": -0.13}, "work_function_eV": {"clean": 4.92, "with_it": 4.07}, "largest_move_of_a_slab_atom_Å": 0.33, "wavenumbers_cm-1": "44 60 92 94 120 133 145 187 242 250 281 321 377 413 454 559 562 571 649 742 765 777 812 817 821 870 881 882 909 918 979 1007 1032 1037 1045 1104 1115 1191 1239 1242 1325 1339 1352 1373 1399 1427 1476 2873 2921 3010 3012 3078 3097 3121 3125 3143 3151", "poses_and_their_eV_above_it_on_the_structures_mesh": [["Ni to 1 Si; C to 1 Si", 0.0], ["Ni to 1 Ni; C to 1 Si", 0.85], ["C to 1 Si", 0.92], ["C to 1 Si", 0.95]], "structure_Å": "Ni1 0.00 0.00 2.39; C2 -0.47 -3.06 1.88; H3 -0.22 -4.05 2.32; H4 -1.57 -3.01 1.88; C5 0.09 -2.01 2.80; H6 -0.37 -2.04 3.80; C7 1.37 -1.44 2.72; H8 2.01 -1.64 1.86; H9 1.90 -1.12 3.62; C10 -1.64 1.27 2.84; H11 -2.55 1.33 2.25; C12 -1.43 0.48 3.99; H13 -2.14 -0.24 4.41; C14 -0.10 0.72 4.46; H15 0.37 0.21 5.30; C16 0.51 1.69 3.63; H17 1.52 2.10 3.73; C18 -0.43 2.02 2.61; H19 -0.28 2.78 1.84; Si(s) 0.18 0.04 0.08; Si(s) 0.06 -3.15 0.05"}, "run_times": ["a search for a fragment's poses with the learned potential PET-MAD (109 atoms): 1,691 s on 16 vCPUs (AMD EPYC).", "relaxations with a learned potential, and not DFT (109 atoms): 11 s on one shared H100.", "rev-vdW-DF2 relaxation of a slab, 6 runs (90 to 109 atoms): 40 to 1,096 s each on 16 vCPUs (AMD EPYC).", "rev-vdW-DF2 single point on a slab, with a search for lower electronic states, 3 runs (90 to 109 atoms): 25 to 325 s each on 16 vCPUs (AMD EPYC).", "r²SCAN+rVV10 single point on a slab, with a search for lower electronic states, 2 runs (90 to 109 atoms): 171 to 250 s each on 16 vCPUs (AMD EPYC).", "optB88-vdW single point on a slab, with a search for lower electronic states, 2 runs (90 to 109 atoms): 38 to 81 s each on 16 vCPUs (AMD EPYC).", "RPBE single point on a slab, with a search for lower electronic states, 2 runs (90 to 109 atoms): 40 to 71 s each on 16 vCPUs (AMD EPYC).", "rev-vdW-DF2 force constants of an adsorbate by finite differences in the DFT code, 4 runs (109 atoms): 524 to 809 s each on 16 vCPUs (AMD EPYC)."]}